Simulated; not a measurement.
{"stack": "amorphous Al₂O₃ between Mo(110) electrodes", "series": ["Mo in place of the oxide's cation, in a stack of amorphous Al₂O₃ between Mo(110) electrodes, by its depth", "Impurities in place of the oxide's cation at interface 1, in a stack of amorphous Al₂O₃ between Mo(110) electrodes, by the element", "Mo in place of the oxide's cation at the interface, for amorphous Al₂O₃ between electrodes, by the electrode"], "model": "The clean cell has 245 atoms and an area of 112 Å², with sides of 10.3 and 10.9 Å. It repeats the electrode and the oxide with no vacuum, so it's a shorted capacitor with two interfaces, whose outer planes of metal are 18.4 Å apart. The electrode is 5 atomic planes of bcc Mo(110). It has r²SCAN's lattice. The oxide has its exact formula, with no further oxygen for the electrode. So thin a glass lies partly in layers along the electrodes. The learned potential PET-MAD melted the oxide and cooled it over 19 ps to its bulk's density, with springs that kept the electrode whole and the layers from mixing. r²SCAN took the lowest of 3 such stacks, moved oxygen between its faces and its middle to let out a frozen charge, tried 56 local disturbances on it (none of the last round lowered it by over 0.06 eV), and relaxed its atoms and period. It is one model, and a real interface has many structures. A barrier comes from a straight line through the oxide's inner potentials, extended towards the metal, though in a glass they can bend. ", "method": "Plane-wave PAW DFT, with waves that fade out about a cutoff of 510 eV and end at 561, a shifted 2×2×1 k-mesh and 0.2 eV of Gaussian smearing, extrapolated to none. The meta-GGA r²SCAN relaxed all the atoms. The screened hybrid HSE06, the meta-GGA LAK and the GGA PBEsol are single points on its structures. Each functional's last run had a search for lower electronic states, and a free spin unless a note says otherwise. A hybrid gives the oxide the widest gap of these, and is the least suited to the metal. The learned potential PET-MAD relaxed 22 starts at this site. r²SCAN relaxed 3 of the resulting forms. Before r²SCAN's lowest form was chosen, another learned potential relaxed 64 distortions of the best so far, and r²SCAN relaxed 3 of the new forms that it gave. The lattice is the clean stack's. Every formation energy includes r²SCAN's step to a 4×4×1 mesh, which is −0.01 eV. The oxide's band edges are its bulk's in the same functional, lined up by the potential at its inner atoms. A glass's lie in the tails of its bands. The cell is neutral, so any charge on the defect comes from the electrodes, whose Fermi level sets it. Every value is for this cell's 8.9 × 10¹³ defects per cm², with no correction to a lone defect. Inside the oxide that density favours smaller charges, lowers a positive defect's levels and raises a negative one's. No value has vibrations or temperature.", "known_errors": "Against 10 measured barriers for electrons, in stacks with stoichiometric interfaces, HSE06 was 1.34 eV off on average (42% of their size), mostly too low. That failed our check, as it did no better between like cases than predicting no change. Against 8 measured barriers for electrons, in stacks with oxidised interfaces, HSE06 was 0.80 eV off on average (25% of their size), mostly too low. That failed our check, as it did no better between like cases than predicting no change. A defect's shift of the barrier had the measured sign in 9 of 9 cases in HSE06, as a median over sites, though 7 of those medians were under 0.1 eV. No formation energy or size of a shift was checked. Where this model's barriers differ from a real gate's, a defect inside the oxide can take another charge there, and its energy differs by about its charge times that. In r²SCAN, doubling the cell's area (at one k-point) lowered the formation energies of charged defects inside the oxide by 0.07 to 0.21 eV in HfO₂ (four cases, averaging 3.5% of their mean size) and by 0.4 to 0.5 eV in SiO₂ (three, 23%). It moved two in amorphous Al₂O₃ by −0.1 and +0.7 eV, the second of which had rebuilt the small cell's glass, and two at an interface by up to 0.06 eV. A harder search, from other random starts, agreed within 0.02 eV in 22 of 23 sampled cases, and lowered one O vacancy in a glass by 1.4 eV (23%). Both used only PET-MAD. Further starts from another learned potential lowered 5 of 50 cases by over 0.1 eV, by a median of 0.4 eV (19%) and up to 4.8, and the method says whether this case had those. No search annealed, so a lower form can still be missed, above all in a glass.", "notes": ["In r²SCAN O161 has left its site, 6.6 Å from the electrode's outer plane at interface 2, in the amorphous Al₂O₃, for a place 1.8 Å away and 5.5 Å from the electrode's outer plane at interface 2, in the amorphous Al₂O₃. So the values are of the defect together with that rearrangement.", "In r²SCAN the bonding also changed over 5 Å from the defect (8 bonds), which is particular to this model, and the bands' shifts include that dipole. Atoms there moved by up to 1.8 Å, so in another cell the energy could differ by half an eV or more."], "conventions": "A formation energy exchanges atoms with bcc Mo and fcc Al. A solid element has its r²SCAN structure and no spin, and a hybrid's energy for a metal is a doubtful zero. Edges and peaks count from the Fermi level, and the near atoms' places from the defect, with z rising through the oxide from interface 1 to 2. The barrier runs from the Fermi level to the oxide's conduction edge. The bands' shift fades towards a far electrode because the two are shorted. The barrier's shift follows that of the bands back to the nearer interface, and a positive one raises the electrode's effective work function. A peak is one in the density of Kohn–Sham states on the oxide's atoms near the defect, between −5 and +2.8 eV, and isn't a charge transition level. An orbital of both spins that lay wholly on those atoms would count as two states.", "the_site_in_the_clean_stack_in_r²SCAN": [{"atom": "Al180", "bonds_angstrom": ["O 1.72", "O 1.76", "O 1.77", "O 1.79"], "bader_charge": 2.58}], "electron_barrier_of_the_clean_interface_eV": {"HSE06": 1.88, "LAK": 1.63, "r²SCAN": 1.53, "PBEsol": 1.1}, "agreement_of_the_functionals": {"formation_energy": "the same sign in all, with a spread of 0.22 eV, or 9% of its mean size", "shift_of_the_barrier": "the same sign in all, with a spread of 0.03 eV, or 23% of its mean size"}, "relaxed_structure": {"r²SCAN": {"bonds_angstrom": {"Mo246": {"O84": 1.86, "O103": 1.88, "O115": 2.05, "O189": 2.28, "Mo74": 2.76}}, "new_bonds_between_host_atoms_angstrom": {"Mo73–O103": 2.1, "O84–Al148": 1.88, "O94–Al141": 2.09, "O99–Al159": 1.95, "Al155–O161": 1.9, "Al203–O210": 1.9}, "broken_bonds_angstrom": {"Mo73–O84": 3.66, "Mo74–O84": 3.8, "O98–Al203": 2.85, "O99–Al156": 2.71, "O103–Al125": 2.92, "Al129–O233": 2.86, "Al135–O161": 2.8, "Al153–O210": 2.71, "O161–Al215": 4.24, "O165–Al216": 2.78}, "largest_move_of_a_host_atom_angstrom": {"within 5 Å": 1.99, "beyond": 1.8}, "near_atoms_angstrom": {"Mo246": [0.0, 0.0, 0.0], "O84": [0.69, 1.73], "O103": [1.18, -1.46], "O115": [-1.63, -0.08, 1.25], "O189": [0.81, -0.28, 2.12], "Mo73": [1.05, -1.26, -2.21], "Mo74": [-1.58, -0.51, -2.2], "Mo69": [0.79, 1.45, -2.24], "Al153": [-0.72, 0.01, 2.83], "O133": [3.06, 0.91, 0.06], "O110": [-1.39, -3.01, -0.01], "Al148": [2.34, 2.45, 0.4], "O169": [-3.14, -1.02, -0.88], "Al238": [-3.32, -0.75, 0.95], "Mo70": [-1.86, 2.18, -2.17], "Al199": [2.52, -2.63, -0.1], "Al143": [2.25, -0.5, 3.07]}}}, "other_minima_without_the_electronic_search": {"r²SCAN": [{"eV_higher": 0.66, "bonded_to": "three Mo and three O"}, {"eV_higher": 1.22, "bonded_to": "four O and three Mo"}, {"eV_higher": 1.29, "bonded_to": "five O and one Mo"}]}, "electrons": {"HSE06": {"oxide_edges_nearest_the_defect_in_the_clean_stack_eV": {"valence": -3.57, "conduction": 1.87}, "those_edges_as_the_layer_of_defects_shifts_them_eV": {"valence": -3.59, "conduction": 1.85}, "peaks_that_it_adds_in_that_gap": [{"eV": -1.51, "state": "filled", "states_on_the_near_atoms": 0.8, "mostly_on": ["Mo246"]}, {"eV": 1.69, "state": "empty", "states_on_the_near_atoms": 1.3, "mostly_on": ["Mo246"]}], "bader_electrons_gained_by_the_electrode": 0.05, "bader_charges": {"Mo246": 1.59, "O84": -1.25, "O103": -1.34, "O115": -1.55, "O189": -1.62, "Mo74": 0.29}, "their_changes_from_the_clean_stack": {"O84": 0.2, "O103": 0.39, "O115": 0.17, "O189": 0.09, "Mo74": -0.16}, "spin_on_the_near_atoms_muB": 0.0, "shift_of_the_oxide's_bands_eV_by_distance_from_that_interface": {"4 Å": -0.02, "7 Å": -0.02, "10 Å": 0.07, "15 Å": 0.1}}, "LAK": {"oxide_edges_nearest_the_defect_in_the_clean_stack_eV": {"valence": -2.86, "conduction": 1.62}, "those_edges_as_the_layer_of_defects_shifts_them_eV": {"valence": -2.89, "conduction": 1.59}, "peaks_that_it_adds_in_that_gap": [{"eV": -1.2, "state": "filled", "states_on_the_near_atoms": 0.8, "mostly_on": ["Mo246"]}, {"eV": 1.29, "state": "empty", "states_on_the_near_atoms": 1.5, "mostly_on": ["Mo246"]}], "bader_electrons_gained_by_the_electrode": 0.04, "bader_charges": {"Mo246": 1.59, "O84": -1.25, "O103": -1.34, "O115": -1.56, "O189": -1.64, "Mo74": 0.29}, "their_changes_from_the_clean_stack": {"O84": 0.21, "O103": 0.39, "O115": 0.17, "O189": 0.09, "Mo74": -0.14}, "spin_on_the_near_atoms_muB": 0.0, "shift_of_the_oxide's_bands_eV_by_distance_from_that_interface": {"4 Å": -0.03, "7 Å": -0.01, "10 Å": 0.06, "15 Å": 0.09}}, "r²SCAN": {"oxide_edges_nearest_the_defect_in_the_clean_stack_eV": {"valence": -2.84, "conduction": 1.53}, "those_edges_as_the_layer_of_defects_shifts_them_eV": {"valence": -2.88, "conduction": 1.5}, "peaks_that_it_adds_in_that_gap": [{"eV": -1.19, "state": "filled", "states_on_the_near_atoms": 0.8, "mostly_on": ["Mo246"]}, {"eV": 1.2, "state": "empty", "states_on_the_near_atoms": 1.5, "mostly_on": ["Mo246"]}], "bader_electrons_gained_by_the_electrode": 0.1, "bader_charges": {"Mo246": 1.57, "O84": -1.23, "O103": -1.33, "O115": -1.54, "O189": -1.63, "Mo74": 0.29}, "their_changes_from_the_clean_stack": {"O84": 0.21, "O103": 0.41, "O115": 0.18, "O189": 0.1, "Mo74": -0.16}, "spin_on_the_near_atoms_muB": 0.0, "shift_of_the_oxide's_bands_eV_by_distance_from_that_interface": {"4 Å": -0.03, "7 Å": -0.02, "10 Å": 0.05, "15 Å": 0.09}}, "PBEsol": {"oxide_edges_nearest_the_defect_in_the_clean_stack_eV": {"valence": -2.52, "conduction": 1.1}, "those_edges_as_the_layer_of_defects_shifts_them_eV": {"valence": -2.56, "conduction": 1.06}, "peaks_that_it_adds_in_that_gap": [{"eV": -1.09, "state": "filled", "states_on_the_near_atoms": 0.9, "mostly_on": ["Mo246"]}, {"eV": 1.0, "state": "empty", "states_on_the_near_atoms": 1.6, "mostly_on": ["Mo246", "O103"]}], "bader_charges": {"Mo246": 1.52, "O84": -1.18, "O103": -1.28, "O115": -1.5, "O189": -1.58, "Mo74": 0.27}, "their_changes_from_the_clean_stack": {"O84": 0.2, "O103": 0.42, "O115": 0.19, "O189": 0.11, "Mo74": -0.18}, "spin_on_the_near_atoms_muB": 0.0, "shift_of_the_oxide's_bands_eV_by_distance_from_that_interface": {"4 Å": -0.04, "7 Å": -0.03, "10 Å": 0.05, "12 Å": 0.11, "15 Å": 0.08}}}, "run_times": ["search of the defect's forms with the learned potential PET-MAD (245 atoms): 381 s on 16 vCPUs (Intel Xeon).", "relaxation with r²SCAN, 8 runs (245 atoms): 64 to 724 s each on 16 vCPUs (AMD EPYC, Intel Xeon 6975P-C).", "single point with r²SCAN, 4 runs (245 atoms): 315 to 1,116 s each on 16 vCPUs (AMD EPYC, Intel Xeon).", "relaxations with a learned potential, and not DFT (245 atoms): 12 s on one shared H100.", "single point with HSE06 (245 atoms): 140 s on one H200.", "run in the DFT code that needed a larger machine (245 atoms): 5,290 s on 32 vCPUs (AMD EPYC 9755).", "single point with HSE06 (245 atoms): 176 s on one H100.", "single point with LAK, 2 runs (245 atoms): 856 to 2,061 s each on 16 vCPUs (AMD EPYC, Intel Xeon 6975P-C).", "single point with PBEsol, 2 runs (245 atoms): 359 to 399 s each on 16 vCPUs (AMD EPYC, AMD EPYC 9R45)."]}